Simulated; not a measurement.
{"formula": "NbFe2B4", "space_group": "Immm", "property": "optical response and colour of a metal", "method": {"name": "r²SCAN", "program": "dft", "known_error": "In our tests on 21 metals, its reflectance near 633 nm missed the measured one by 4 percentage points in the median, but by 19 to 28 in copper, TiN and AuAl₂, and in an earlier test by 38 in VN."}, "notes": ["The spectrum is that of independent particles, without local fields or spin–orbit coupling. The free electrons' damping isn't calculated, but taken as 0.1 eV. The transitions between bands are smeared by 0.1 eV, and their lifetimes, which would smooth peaks and dips, are left out.", "A reflectance is a flat surface's at normal incidence, and the colour is that of its mirror reflection in daylight. They and ε are means over polarisations. The film is free-standing and has that mean ε, and the sunlight is AM1.5G. The sphere is far smaller than the wavelength, and a value for a range is a mean over photon energy.", "These are the figures of the magnetic order that is given, and can change much with that order. The plasma energy and colour can be far off if the moments are false. Its magnetic order, with its orbitals, has less symmetry than the structure, and so adds to any difference between polarisations. Domains, or warmth, would average that part out.", "The lowest plasmon is taken as the first energy at which ε₁ rises through zero with an ε₂ under 2, or under 5 if that zero is sharp. The strongest peak of energy loss can lie far higher. Over 8 eV ε₁ often grazes zero, so the plasmon can be many eV wide, and another zero could have counted. Its energy hasn't been tested against measurement.", "The remaining notes are on the crystal's structure and ground state.", "r²SCAN puts the magnetic metals Cr, Fe and Co too low in energy beside many of their compounds, so one that has been made can seem unstable, most of all where that element is among its competing phases.", "r²SCAN can give a metal moments that are too large, or that the real one lacks, and can choose the wrong order."], "caution": "The crystal's structure or ground state is in some doubt; see the notes after the results.", "values": {"unscreened_plasma_energy_of_free_electrons_eV": 3.14, "polarisation_of_plasmon_and_onset": "along a", "lowest_plasmon_eV": 23.85, "interband_onset_eV": null, "reflectance_percent": {"450 nm": 48, "550 nm": 52, "633 nm": 53, "650 nm": 53}, "permittivity_at_633_nm": {"ε1": 6.0, "ε2": 23}, "interband_ε2": {"0.5 eV": 57, "0.75 eV": 46, "1 eV": 34, "1.25 eV": 27, "1.5 eV": 25, "2 eV": 23, "3 eV": 15, "5 eV": 11}, "colour_CIELAB": {"L*": 77, "a*": 0, "b*": 4, "C*": 4}, "sunlight_absorbed_by_an_opaque_piece_percent": 45, "daylight_through_a_10_nm_film_percent": 21, "width_of_hyperbolic_range_eV": null, "absorption_of_a_small_sphere_in_water_um2_per_um3": {"400 to 700 nm": 13, "700 to 1350 nm": 4.9}, "mean_interband_ε2_from_800_to_2500_nm": 36}, "structure": {"cell": {"a": 2.999, "b": 3.187, "c": 12.718}, "sites": [["Nb", "2a", 0, 0, 0], ["Fe", "4j", 0.5, 0, 0.1855], ["B", "4i", 0, 0, 0.4265], ["B", "4j", 0.5, 0, 0.3514]], "relaxed_in": "r²SCAN", "starting_structure": "a calculated one, made by putting other elements into a structure from the Materials Project or the Crystallography Open Database and relaxing it with the learned potential PET-OMat"}, "ground_state": {"method": "r²SCAN", "program": "dft", "energy_above_hull_meV_per_atom": 33, "magnetic_order": "antiferromagnetic"}, "notes_on_the_results": {"notes": ["The free electrons' plasma energy is 3.14 eV (3.4 along a, 3.0 along b and 3.0 along c). The plasmon is given for light polarised along a, where the crystal conducts best. That polarisation's ε₁ first rises through zero at 0.95 eV, but with an ε₂ of 35 that is too damped to count as a plasmon. The lowest zero that is sharp, or has little loss, is the plasmon at 23.85 eV.", "For light polarised along a, the ε₂ of the transitions between bands is already over 1 at 0.3 eV, the lowest energy that is looked at, so no onset is given. A clear window, in which it stays under 1 just above the plasmon, is looked for only where the plasmon lies under 5 eV.", "The absorption of a small sphere of it in water has no strong, clear peak between 0.5 and 5 eV, but rises to 43 μm² per μm³ by 5 eV. The sphere's plasmon needs ε₁ near −3.5 and a small ε₂.", "From 6.22 eV to 7.30 eV, ε₁ is negative for one polarisation and positive for another, and that is the widest of several such stretches. But to count as hyperbolic it has to be larger in size than ε₂ in both, and no such range is 0.05 eV wide. Within that stretch it comes nearest at 6.84 eV, where ε is −0.36 + 9.7i along a, −1.3 + 10i along b and 0.64 + 7.9i along c.", "The order of its spins splits polarisations that the structure makes alike, so its contrast between polarisations and any hyperbolic range may owe something to that order, and aren't given as values.", "The remaining notes are on the crystal's structure and ground state.", "In its magnetic order, a distortion shifts atoms by up to 0.01 Å, which is averaged out in the structure that is given."]}, "run_times": {"this_property": ["r²SCAN single point with independent-particle optics (14 atoms, 768 k-points, 74 empty bands, k·p interpolation between the k-points, spin-polarised): 63 min on 4 vCPUs (Intel Xeon 6975P-C)."]}}